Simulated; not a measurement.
{"formula": "CrFeAs4", "space_group": "P2/m", "property": "Bader charges", "method": {"name": "r²SCAN, with Bader's analysis of the density", "program": "our DFT code", "known_error": "In our tests on over 100 crystals, our DFT code's and VASP's mean charges of an element differed by 0.01 e in the median, and by about 0.3 e at most, in perchlorates, where our DFT code's match a calculation with all the electrons."}, "notes": ["Sites are numbered by element in the order of the structure's list, and are given only where an element's atoms differ by 0.05 e or more.", "A Bader charge is not an oxidation state: in a salt it's usually smaller, and in an alloy it also counts how the atoms share the space.", "Our own script averages the atoms' charges, and gives any maximum of the density on a bond between two like atoms of a non-metal or metalloid to those atoms.", "Electrons between the atoms, as in an electride, count as an atom's unless the density has a maximum there.", "The remaining notes are on the crystal's structure and ground state.", "r²SCAN puts the magnetic metals Cr, Fe and Co too low in energy beside many of their compounds, so one that has been made can seem unstable, most of all where that element is among its competing phases.", "r²SCAN can give a metal moments that are too large, or that the real one lacks, and can choose the wrong order."], "values": {"mean_charges_e": {"Cr": 0.92, "Fe": 0.4, "As": -0.33}, "charges_of_unlike_sites_e": {"As1": -0.28, "As2": -0.37}, "mean_basin_volumes_Å3": {"Cr": 10.9, "Fe": 10.9, "As": 19.2}}, "structure": {"cell": {"a": 5.363, "b": 2.978, "c": 6.18, "beta": 89.89}, "sites": [["Cr", "1a", 0, 0, 0], ["Fe", "1h", 0.5, 0.5, 0.5], ["As", "2m", 0.1821, 0, 0.3759], ["As", "2n", 0.3356, 0.5, 0.8604]], "relaxed_in": "r²SCAN", "starting_structure": "a calculated one from the Materials Project"}, "ground_state": {"method": "r²SCAN", "program": "our DFT code", "energy_above_hull_meV_per_atom": 28, "magnetic_order": "antiferromagnetic"}, "run_times": {"this_property": ["Our DFT code, r²SCAN single point with Bader charges (12 atoms, 480 k-points, spin-polarised): 3.0 min on 16 vCPUs (AMD EPYC)."]}}